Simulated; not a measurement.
{"formula": "CaIn2Bi3", "space_group": "C2/c", "property": "orbital make-up of the electronic states", "method": {"name": "r²SCAN+rVV10, with Löwdin's projections of the states", "program": "our DFT code", "known_error": "In our tests on 61 crystals, our DFT code and VASP agreed within 0.05 eV on a centre and 1 point on a share nine times in ten, but another choice of orbitals often changes a share by 10 to 60% of itself, and typically moves a centre by 0.1 eV, or by 0.3 for an early metal's d and 0.7 for a metal's p."}, "notes": ["Our DFT code projects the states on free atoms' orbitals, made orthogonal by Löwdin's method, and our own script averages over energy, so counts and shares are approximate.", "A shell's centre is the mean energy of the middle 80% of its filled states, over all its element's atoms, and its marks are the means around their 10% and 90% points. Its count includes its share of the bonds, so a formally empty shell has one too.", "Energies are from the Fermi level, and states are counted down to −17 eV. A shell may have gaps between its marks, so its centre is a mean and needn't be a level. Weight in a distant band can pull a mark far out, and the centre too.", "Densities of states are of both spins, and are converged to about 5%, except beside narrow peaks and in dips. Those at the Fermi level are averaged over about 0.1 eV, so beside a steep edge they take in its tail.", "The rest of the states lies in shells that aren't named, such as most elements' outer s, or in no orbital, as between the atoms. Most metals' empty p shells aren't projected on, so their neighbours' counts and shares take in part of that weight.", "The empty d shell of Ca is projected on for the shares, and not for the counts.", "The d shell of Ca is wide enough to take in part of the neighbours' states, so its weight at the Fermi level can be too high.", "These states are calculated without spin–orbit coupling, which would split Bi 6p and In 5p."], "values": {"filled_shells": {"In 5s": {"electrons_per_atom": 1.4, "centre_eV": -4.87, "lower_mark_eV": -7.7, "upper_mark_eV": -1.0}, "In 5p": {"electrons_per_atom": 1.8, "centre_eV": null, "lower_mark_eV": null, "upper_mark_eV": -0.7}, "Bi 6s": {"electrons_per_atom": 1.8, "centre_eV": -10.83, "lower_mark_eV": -12.2, "upper_mark_eV": -6.0}, "Bi 6p": {"electrons_per_atom": 3.4, "centre_eV": -2.6, "lower_mark_eV": -5.8, "upper_mark_eV": -0.5}}, "states_at_the_fermi_level_per_eV_per_atom": 0.44, "mean_states_per_eV_per_atom_in_ranges_from_the_fermi_level": {"−1.5 to 0 eV": 0.51, "−0.3 to 0 eV": 0.48, "0 to 0.3 eV": 0.46, "0 to 1.5 eV": 0.46}, "shares_at_the_fermi_level_percent": {"Bi 6p": 55, "In 5p": 18, "In 5s": 11, "Ca 3d": 9, "Bi 6s": 4, "the rest": 4}, "states_at_the_fermi_level_per_eV_per_atom_of_its_element": {"Ca 3d": 0.24, "In 5s": 0.14, "In 5p": 0.23, "Bi 6s": 0.031, "Bi 6p": 0.48}}, "structure": {"cell": {"a": 16.62, "b": 6.413, "c": 6.681, "beta": 101.37}, "sites": [["Ca", "4e", 0, 0.2085, 0.25], ["In", "8f", 0.1611, 0.4948, 0.0789], ["Bi", "4e", 0, 0.707, 0.25], ["Bi", "8f", 0.1659, 0.0056, 0.5839]], "relaxed_in": "r²SCAN+rVV10", "starting_structure": "a calculated one from the Alexandria database"}, "ground_state": {"method": "r²SCAN+rVV10", "program": "our DFT code", "energy_above_hull_meV_per_atom": 88, "magnetic_order": "none"}, "notes_on_the_results": {"notes": ["Part of In 5p lies far down, among the s bands, which pull its lower mark down to −11.3 eV, and can pull its centre too, which comes out at −3.68 eV, so neither is given as a value.", "Within 1.5 eV of the Fermi level the density of states, per eV and atom and averaged over about 0.1 eV, is highest (0.58) at −0.65 eV. Within 1.5 eV of the Fermi level it is lowest (0.42) at +1.40 eV."]}, "run_times": {"this_property": ["Our DFT code, r²SCAN+rVV10 single point with density of states, 2 runs (12 atoms, 6×6×6 k-mesh, 1,210-point k-mesh for the density of states): 1.8 min each on 16 vCPUs (Intel Xeon).", "Of these, the runs added for the analysis of the shells (methods run: r²SCAN+rVV10) used 29 vCPU-minutes.", "Of these, the runs added for the analysis of the Fermi level (methods run: r²SCAN+rVV10) used 28 vCPU-minutes.", "A calculation may also rest on runs that weren't added for it."]}}